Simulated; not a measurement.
{"formula": "BeGeN2", "space_group": "Pna2_1", "property": "point defect", "of": {"defect": "Sb on Ge's site"}, "method": {"name": "HSE06 supercell at one k-point, with the atoms held where r²SCAN left them after a search in PBEsol, and corrected for its size", "program": "VASP 6.6.1, with our DFT code for the band gap and the permittivities, and pydefect 0.10.1 for the correction", "known_error": "Twenty donors' levels were 0.13 eV from measured ones on average, but the eight deeper than 0.1 eV were 0.3 off and the worst 1.2."}, "notes": ["Charges from +1 to −1 were calculated, in a supercell of 128 atoms whose images lie 11.3 Å apart. There, at one mean-value k-point, away from Γ, VASP relaxed nine defect structures with PBEsol, and then, with r²SCAN, the best at each charge that the defect held. A relaxation stops, often at its first step in the second functional, once it is predicted to gain under 4 meV more in the first or 8 meV in the second, and that gain is counted. One that runs out of steps may have up to 50 meV left. The size correction (after Kumagai and Oba) uses a static permittivity of 8.6 to 9.8 by axis.", "Only the nearest neighbours are listed, so longer bonds may be left out.", "The remaining notes are on the crystal's structure and ground state.", "The gap in r²SCAN is typically 20 to 30% too narrow, by our tests."], "caution": "Some of these results are doubtful; see the notes after them.", "values": {"host_band_gap_eV": 5.03, "stable_charges": [1, -1], "transition_levels": [{"charges": "+1/-1", "above_valence_band_eV": 3.74, "below_conduction_band_eV": 1.29}]}, "structure": {"cell": {"a": 5.144, "b": 5.906, "c": 4.838}, "sites": [["Be", "4a", 0.0803, 0.1251, 0], ["Ge", "4a", 0.09, 0.6246, -0.0002], ["N", "4a", 0.0739, 0.1171, 0.366], ["N", "4a", 0.0892, 0.6326, 0.3856]], "relaxed_in": "r²SCAN", "starting_structure": "a calculated one from the Materials Project"}, "ground_state": {"method": "r²SCAN", "program": "our DFT code", "energy_above_hull_meV_per_atom": 0, "magnetic_order": "none"}, "notes_on_the_results": {"notes": ["VASP then ran HSE06 on three of the defect's structures and on the perfect cell, with the atoms held. Those are the states that were stable in r²SCAN or might become so, and the hybrid hasn't tested any other charge. The valence-band top is the perfect cell's highest level, moved by r²SCAN's step from its k-point to the true top, and the gap of 5.0 eV is HSE06's by our DFT code.", "As the Fermi level rises through the gap, the defect's charge goes from +1 to −1. (+1/−1) lies 3.74 eV above the valence-band top and 1.29 eV below the conduction-band bottom. It takes more than one electron at once (negative U), and there the charge 0 lies 0.12 eV higher.", "Counting from the valence-band top, the study from r²SCAN's energies, in the same gap, has (+1/−1) at 3.72 eV.", "At a charge of +1, it has 4 N at 1.97 Å, where Ge had 4 N at 1.86 Å. At a charge of −1, it has 3 N at 2.06 Å, where Ge had 4 N at 1.86 Å (of which 1 N is now 2.55 Å away), and one N atom has moved 0.8 Å away from the defect's site.", "HSE06 often makes so wide a gap too narrow, by a few tenths of an eV or, in the widest, by over 2 eV, so levels may lie further from one edge or both than is given, and one just inside the true gap may be missed."]}, "run_times": {"this_property": ["Our DFT code, r²SCAN single point (16 atoms, 72 k-points): 6 s on 4 vCPUs (AMD EPYC).", "Our DFT code, HSE06 single point (16 atoms, 36 k-points): 20 s on 16 vCPUs (AMD EPYC).", "Our DFT code, r²SCAN single point with band energies (16 atoms, 128 k-points, bands at 4 k-points): 9 s on 4 vCPUs (AMD EPYC).", "Our DFT code, r²SCAN DFPT Γ-point phonons, permittivity and Born charges with their ground state (16 atoms, 72 k-points, further k-points of its own for the field's response): 29 s on 16 vCPUs (AMD EPYC).", "pydefect, finite-size charge corrections, 10 runs: 2 to 3 s each on 4 vCPUs (AMD EPYC), summing to 23 s.", "Its runs, timed or not, include those on the perfect crystal, and the semilocal search for the defect's structures."]}}